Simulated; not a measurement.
{"series": "The ions of MoF5X, in the gas", "what_changes": "the ligand X", "about": "These values are gathered from the members' own records, and the series may have further members that aren't given here. A pair of members is compared in the methods that have both. The methods disagree on it if two put it in opposite orders, each by more than any stated margin, and it's otherwise too close to tell if one is within that margin. Signs are counted likewise. A percentage is null where the mean size is within the margin. Agreement between methods doesn't show that they're right.", "quantities": [{"quantity": "the vertical ionisation energy, in eV", "methods_and_checks": ["Single points in PySCF, in a triple-zeta basis with diffuse functions (quadruple zeta for CCSD(T)), on ωB97X-D3(BJ) structures, with a shared spin–orbit shift and, unless the value is vertical, zero-point energy. A member may never have been made. The check that follows covers only the members that are marked as within it. On 24 measured vertical ionisation energies of transition metals' compounds (d⁰ and d¹⁰ halides and oxides, metallocenes and two carbonyls), ωB97M-V is off by a mean of 0.22 eV (2.3%), which passes the limit of 5% that was set beforehand, as do its trends."], "members": [{"member": "MoHF5 (X = H)", "ωB97M-V": 12.99, "PBE0-D3(BJ)": 12.71, "r²SCAN-D4": 12.33, "B2GP-PLYP-D3(BJ)": 12.67, "CCSD(T)": 12.91}, {"member": "MoMeF5 (X = Me)", "ωB97M-V": 11.95, "PBE0-D3(BJ)": 11.75, "r²SCAN-D4": 11.42, "B2GP-PLYP-D3(BJ)": 11.77, "CCSD(T)": 11.95}, {"member": "Mo(iPr)F5 (X = iPr, isopropyl)", "ωB97M-V": 10.65, "PBE0-D3(BJ)": 10.46, "r²SCAN-D4": 10.14, "B2GP-PLYP-D3(BJ)": 10.57}, {"member": "Mo(tBu)F5 (X = tBu, tert-butyl)", "ωB97M-V": 10.28, "PBE0-D3(BJ)": 10.1, "r²SCAN-D4": 9.8, "B2GP-PLYP-D3(BJ)": 10.24}, {"member": "Mo(CF3)F5 (X = CF3, trifluoromethyl)", "ωB97M-V": 12.12, "PBE0-D3(BJ)": 11.94, "r²SCAN-D4": 11.56, "B2GP-PLYP-D3(BJ)": 12.01}, {"member": "Mo(vinyl)F5 (X = vinyl, vinyl)", "ωB97M-V": 11.16, "PBE0-D3(BJ)": 11.11, "r²SCAN-D4": 10.98, "B2GP-PLYP-D3(BJ)": 11.17}, {"member": "MoPhF5 (X = Ph)", "ωB97M-V": 9.8, "PBE0-D3(BJ)": 9.77, "r²SCAN-D4": 9.67, "B2GP-PLYP-D3(BJ)": 9.89}, {"member": "Mo(SiH3)F5 (X = SiH3, silyl)", "ωB97M-V": 10.71, "PBE0-D3(BJ)": 10.54, "r²SCAN-D4": 10.25, "B2GP-PLYP-D3(BJ)": 10.58, "CCSD(T)": 10.75}, {"member": "Mo(SiMe3)F5 (X = SiMe3, trimethylsilyl)", "ωB97M-V": 9.7, "PBE0-D3(BJ)": 9.5, "r²SCAN-D4": 9.19, "B2GP-PLYP-D3(BJ)": 9.6}, {"member": "MoF6 (X = F)", "note": "In the reference determinant of B2GP-PLYP-D3(BJ), MoF6⁺ at the neutral's structure is a mixture of spins (⟨S²⟩ is 0.90, against 0.75 for a pure doublet), which makes B2GP-PLYP-D3(BJ) less sure.", "ωB97M-V": 15.48, "PBE0-D3(BJ)": 14.97, "r²SCAN-D4": 14.32, "B2GP-PLYP-D3(BJ)": 15.65, "CCSD(T)": 15.49}, {"member": "MoF5Cl (X = Cl)", "ωB97M-V": 12.82, "PBE0-D3(BJ)": 12.77, "r²SCAN-D4": 12.63, "B2GP-PLYP-D3(BJ)": 12.75, "CCSD(T)": 12.81}, {"member": "MoF5(NCO) (X = NCO, isocyanato)", "ωB97M-V": 12.29, "PBE0-D3(BJ)": 12.27, "r²SCAN-D4": 12.07, "B2GP-PLYP-D3(BJ)": 12.42}, {"member": "MoF5(NH2) (X = NH2, amido)", "ωB97M-V": 11.68, "PBE0-D3(BJ)": 11.56, "r²SCAN-D4": 11.35, "B2GP-PLYP-D3(BJ)": 11.66, "CCSD(T)": 11.78}, {"member": "MoF5(NHMe) (X = NHMe, methylamido)", "ωB97M-V": 10.87, "PBE0-D3(BJ)": 10.76, "r²SCAN-D4": 10.53, "B2GP-PLYP-D3(BJ)": 10.96}, {"member": "MoF5(NHtBu) (X = NHtBu, tert-butylamido)", "ωB97M-V": 10.51, "PBE0-D3(BJ)": 10.33, "r²SCAN-D4": 10.09, "B2GP-PLYP-D3(BJ)": 10.62}, {"member": "MoF5(NiPr2) (X = NiPr2, diisopropylamido)", "ωB97M-V": 9.94, "PBE0-D3(BJ)": 9.77, "r²SCAN-D4": 9.52, "B2GP-PLYP-D3(BJ)": 10.07}, {"member": "MoF5(hmds) (X = hmds, bis(trimethylsilyl)amido)", "ωB97M-V": 10.24, "PBE0-D3(BJ)": 9.85, "r²SCAN-D4": 9.52, "B2GP-PLYP-D3(BJ)": 10.32}, {"member": "MoF5(OH) (X = OH, hydroxo)", "ωB97M-V": 13.74, "PBE0-D3(BJ)": 13.52, "r²SCAN-D4": 13.11, "B2GP-PLYP-D3(BJ)": 13.71, "CCSD(T)": 13.77}, {"member": "MoF5(SH) (X = SH, sulfanyl)", "ωB97M-V": 11.1, "PBE0-D3(BJ)": 11.09, "r²SCAN-D4": 10.99, "B2GP-PLYP-D3(BJ)": 11.14, "CCSD(T)": 11.21}, {"member": "MoF5(SMe) (X = SMe, methanethiolato)", "ωB97M-V": 10.48, "PBE0-D3(BJ)": 10.46, "r²SCAN-D4": 10.33, "B2GP-PLYP-D3(BJ)": 10.6}], "agreement": {"margin": 0.05, "all methods": {"on_each_member's_sign": {"agree": 20, "disagree": 0}, "on_each_pair's_order": {"agree": 178, "disagree": 6, "too_close_to_tell": 6}}, "PBE0-D3(BJ) against ωB97M-V": {"on_each_member's_sign": {"agree": 20, "disagree": 0}, "on_each_pair's_order": {"agree": 184, "disagree": 1, "too_close_to_tell": 5}, "mean_difference": -0.164, "mean_absolute_difference_as_percent_of_the_mean_size": 1.4, "mean_absolute_difference_in_changes_between_members_as_percent_of_their_mean_size": 8.4}, "r²SCAN-D4 against ωB97M-V": {"on_each_member's_sign": {"agree": 20, "disagree": 0}, "on_each_pair's_order": {"agree": 180, "disagree": 5, "too_close_to_tell": 5}, "mean_difference": -0.435, "mean_absolute_difference_as_percent_of_the_mean_size": 3.8, "mean_absolute_difference_in_changes_between_members_as_percent_of_their_mean_size": 17.0}, "B2GP-PLYP-D3(BJ) against ωB97M-V": {"on_each_member's_sign": {"agree": 20, "disagree": 0}, "on_each_pair's_order": {"agree": 181, "disagree": 1, "too_close_to_tell": 8}, "mean_difference": -0.0055, "mean_absolute_difference_as_percent_of_the_mean_size": 0.9, "mean_absolute_difference_in_changes_between_members_as_percent_of_their_mean_size": 8.8}, "CCSD(T) against ωB97M-V": {"on_each_member's_sign": {"agree": 8, "disagree": 0}, "on_each_pair's_order": {"agree": 28, "disagree": 0}, "mean_difference": 0.025, "mean_absolute_difference_as_percent_of_the_mean_size": 0.4, "mean_absolute_difference_in_changes_between_members_as_percent_of_their_mean_size": 3.9}}}, {"quantity": "the adiabatic ionisation energy, in eV", "methods_and_checks": ["Single points in PySCF, in a triple-zeta basis with diffuse functions (quadruple zeta for CCSD(T)), on ωB97X-D3(BJ) structures, with a shared spin–orbit shift and, unless the value is vertical, zero-point energy. A member may never have been made. Each ion has the lowest form that any start reached. Other isomers weren't searched for, and may lie lower. The check that follows covers only the members that are marked as within it. On 23 measured adiabatic ionisation energies of transition metals' compounds (small oxides, carbonyls, Cp compounds and three monofluorides), ωB97M-V is off by a mean of 0.22 eV (2.9%), which passes the limit of 5% that was set beforehand, as do its trends."], "members": [{"member": "MoHF5 (X = H)", "note": "MoHF5⁺ has 1 stretched or broken Mo–H bond (2.97 Å) and 1 new F–H contact at a bonding distance (0.94 Å). So this value isn't comparable with an intact ion's.", "ωB97M-V": 7.88, "PBE0-D3(BJ)": 7.97, "r²SCAN-D4": 8.29, "B2GP-PLYP-D3(BJ)": 7.96, "CCSD(T)": 7.97}, {"member": "MoMeF5 (X = Me)", "note": "MoMeF5⁺ has 1 stretched or broken Mo–C bond (3.38 Å) and 1 new C–F contact at a bonding distance (1.48 Å). So this value isn't comparable with an intact ion's.", "ωB97M-V": 8.35, "PBE0-D3(BJ)": 8.49, "r²SCAN-D4": 8.83, "B2GP-PLYP-D3(BJ)": 8.5, "CCSD(T)": 8.53}, {"member": "Mo(iPr)F5 (X = iPr, isopropyl)", "note": "Mo(iPr)F5⁺ has 1 stretched or broken Mo–C bond (3.39 Å). Without the long bond, its pieces are MoF5 (Hirshfeld charge +0.53) and C3H7 (Hirshfeld charge +0.47). DFT tends to favour such a sharing of the charge falsely. So this value isn't comparable with an intact ion's.", "ωB97M-V": 7.71, "PBE0-D3(BJ)": 7.86, "r²SCAN-D4": 8.13, "B2GP-PLYP-D3(BJ)": 7.93}, {"member": "Mo(tBu)F5 (X = tBu, tert-butyl)", "note": "Mo(tBu)F5⁺ has 1 stretched or broken Mo–C bond (4.00 Å). Without the long bond, its pieces are MoF5 (Hirshfeld charge +0.17) and C4H9 (Hirshfeld charge +0.83). So this value isn't comparable with an intact ion's. ", "ωB97M-V": 7.12, "PBE0-D3(BJ)": 7.26, "r²SCAN-D4": 7.5, "B2GP-PLYP-D3(BJ)": 7.41}, {"member": "Mo(CF3)F5 (X = CF3, trifluoromethyl)", "note": "Mo(CF3)F5⁺ has 1 stretched or broken Mo–C bond (3.43 Å) and 1 new C–F contact at a bonding distance (1.44 Å). So this value isn't comparable with an intact ion's.", "ωB97M-V": 8.15, "PBE0-D3(BJ)": 8.29, "r²SCAN-D4": 8.69, "B2GP-PLYP-D3(BJ)": 8.38}, {"member": "Mo(vinyl)F5 (X = vinyl, vinyl)", "note": "Mo(vinyl)F5⁺ has 1 stretched or broken Mo–C bond (3.24 Å) and 1 new C–F contact at a bonding distance (1.45 Å). So this value isn't comparable with an intact ion's.", "ωB97M-V": 8.15, "PBE0-D3(BJ)": 8.33, "r²SCAN-D4": 8.67, "B2GP-PLYP-D3(BJ)": 8.42}, {"member": "MoPhF5 (X = Ph)", "note": "MoPhF5⁺ has 1 new C–F contact at a bonding distance (1.45 Å). So this value isn't comparable with an intact ion's.", "ωB97M-V": 7.89, "PBE0-D3(BJ)": 8.07, "r²SCAN-D4": 8.41, "B2GP-PLYP-D3(BJ)": 8.27}, {"member": "Mo(SiH3)F5 (X = SiH3, silyl)", "note": "Mo(SiH3)F5⁺ has 1 new Si–F contact at a bonding distance (1.73 Å). So this value isn't comparable with an intact ion's.", "ωB97M-V": 6.68, "PBE0-D3(BJ)": 6.81, "r²SCAN-D4": 7.0, "B2GP-PLYP-D3(BJ)": 6.7, "CCSD(T)": 6.73}, {"member": "Mo(SiMe3)F5 (X = SiMe3, trimethylsilyl)", "note": "Mo(SiMe3)F5⁺ has 1 new Si–F contact at a bonding distance (1.79 Å). So this value isn't comparable with an intact ion's.", "ωB97M-V": 6.23, "PBE0-D3(BJ)": 6.29, "r²SCAN-D4": 6.43, "B2GP-PLYP-D3(BJ)": 6.27}, {"member": "MoF6 (X = F)", "ωB97M-V": 13.52, "PBE0-D3(BJ)": 13.46, "r²SCAN-D4": 13.54, "B2GP-PLYP-D3(BJ)": 13.52, "CCSD(T)": 13.58}, {"member": "MoF5Cl (X = Cl)", "ωB97M-V": 11.46, "PBE0-D3(BJ)": 11.5, "r²SCAN-D4": 11.54, "B2GP-PLYP-D3(BJ)": 11.5, "CCSD(T)": 11.52}, {"member": "MoF5(NCO) (X = NCO, isocyanato)", "ωB97M-V": 11.12, "PBE0-D3(BJ)": 11.21, "r²SCAN-D4": 11.15, "B2GP-PLYP-D3(BJ)": 11.35}, {"member": "MoF5(NH2) (X = NH2, amido)", "ωB97M-V": 10.31, "PBE0-D3(BJ)": 10.23, "r²SCAN-D4": 10.12, "B2GP-PLYP-D3(BJ)": 10.33, "CCSD(T)": 10.4}, {"member": "MoF5(NHMe) (X = NHMe, methylamido)", "note": "In ωB97M-V the form found of MoF5(NHMe)⁺ lies 1.78 eV above MoF5 and NHMe⁺ (rearranged), so it's at best metastable, and a loose complex of those would be lower.", "ωB97M-V": 9.7, "PBE0-D3(BJ)": 9.64, "r²SCAN-D4": 9.52, "B2GP-PLYP-D3(BJ)": 9.84}, {"member": "MoF5(NHtBu) (X = NHtBu, tert-butylamido)", "note": "In ωB97M-V the form found of MoF5(NHtBu)⁺ lies 2.56 eV above MoF5 and NHtBu⁺ (rearranged), so it's at best metastable, and a loose complex of those would be lower.", "ωB97M-V": 9.47, "PBE0-D3(BJ)": 9.36, "r²SCAN-D4": 9.22, "B2GP-PLYP-D3(BJ)": 9.62}, {"member": "MoF5(NiPr2) (X = NiPr2, diisopropylamido)", "note": "In ωB97M-V the form found of MoF5(NiPr2)⁺ lies 2.66 eV above MoF5 and NiPr2⁺ (rearranged), so it's at best metastable, and a loose complex of those would be lower. ", "ωB97M-V": 9.05, "PBE0-D3(BJ)": 8.93, "r²SCAN-D4": 8.79, "B2GP-PLYP-D3(BJ)": 9.26}, {"member": "MoF5(hmds) (X = hmds, bis(trimethylsilyl)amido)", "note": "In ωB97M-V the form found of MoF5(hmds)⁺ lies 1.54 eV above MoF5 and hmds⁺ (rearranged), so it's at best metastable, and a loose complex of those would be lower.", "ωB97M-V": 9.42, "PBE0-D3(BJ)": 9.18, "r²SCAN-D4": 9.05, "B2GP-PLYP-D3(BJ)": 9.57}, {"member": "MoF5(OH) (X = OH, hydroxo)", "ωB97M-V": 11.75, "PBE0-D3(BJ)": 11.69, "r²SCAN-D4": 11.65, "B2GP-PLYP-D3(BJ)": 11.79, "CCSD(T)": 11.83}, {"member": "MoF5(SH) (X = SH, sulfanyl)", "note": "MoF5(SH)⁺ has 1 stretched or broken Mo–F bond (3.26 Å) and 1 new F–S contact at a bonding distance (1.58 Å). So this value isn't comparable with an intact ion's. ωB97M-V is 0.42 eV from CCSD(T) for this value, so the main value is unsure.", "ωB97M-V": 9.7, "PBE0-D3(BJ)": 9.91, "r²SCAN-D4": 10.38, "B2GP-PLYP-D3(BJ)": 10.22, "CCSD(T)": 10.13}, {"member": "MoF5(SMe) (X = SMe, methanethiolato)", "note": "In ωB97M-V the form found of MoF5(SMe)⁺ lies 0.58 eV above MoF5 and SMe⁺ (rearranged), so it's at best metastable, and a loose complex of those would be lower. The methods disagree on the form of MoF5(SMe)⁺: another is lower in ωB97M-V, by up to 0.13 eV.", "ωB97M-V": 9.51, "PBE0-D3(BJ)": 9.52, "r²SCAN-D4": 9.5, "B2GP-PLYP-D3(BJ)": 9.68}], "agreement": {"margin": 0.05, "all methods": {"on_each_member's_sign": {"agree": 20, "disagree": 0}, "on_each_pair's_order": {"agree": 181, "disagree": 1, "too_close_to_tell": 8}}, "PBE0-D3(BJ) against ωB97M-V": {"on_each_member's_sign": {"agree": 20, "disagree": 0}, "on_each_pair's_order": {"agree": 185, "disagree": 0, "too_close_to_tell": 5}, "mean_difference": 0.0415, "mean_absolute_difference_as_percent_of_the_mean_size": 1.3, "mean_absolute_difference_in_changes_between_members_as_percent_of_their_mean_size": 6.8}, "r²SCAN-D4 against ωB97M-V": {"on_each_member's_sign": {"agree": 20, "disagree": 0}, "on_each_pair's_order": {"agree": 182, "disagree": 1, "too_close_to_tell": 7}, "mean_difference": 0.162, "mean_absolute_difference_as_percent_of_the_mean_size": 3.3, "mean_absolute_difference_in_changes_between_members_as_percent_of_their_mean_size": 18.1}, "B2GP-PLYP-D3(BJ) against ωB97M-V": {"on_each_member's_sign": {"agree": 20, "disagree": 0}, "on_each_pair's_order": {"agree": 184, "disagree": 0, "too_close_to_tell": 6}, "mean_difference": 0.167, "mean_absolute_difference_as_percent_of_the_mean_size": 1.8, "mean_absolute_difference_in_changes_between_members_as_percent_of_their_mean_size": 7.1}, "CCSD(T) against ωB97M-V": {"on_each_member's_sign": {"agree": 8, "disagree": 0}, "on_each_pair's_order": {"agree": 28, "disagree": 0}, "mean_difference": 0.13, "mean_absolute_difference_as_percent_of_the_mean_size": 1.3, "mean_absolute_difference_in_changes_between_members_as_percent_of_their_mean_size": 4.4}}}, {"quantity": "the adiabatic electron affinity, in eV", "methods_and_checks": ["Single points in PySCF, in a triple-zeta basis with diffuse functions (quadruple zeta for CCSD(T)), on ωB97X-D3(BJ) structures, with a shared spin–orbit shift and, unless the value is vertical, zero-point energy. A member may never have been made. Each ion has the lowest form that any start reached. Other isomers weren't searched for, and may lie lower. The check that follows covers only the members that are marked as within it. On 36 measured adiabatic electron affinities of transition metals' compounds (mostly oxides and carbonyls, with only two halides), ωB97M-V is off by a mean of 0.20 eV (9.8%), which passes the limit of 12% that was set beforehand, as do its trends."], "members": [{"member": "MoHF5 (X = H)", "ωB97M-V": 3.83, "PBE0-D3(BJ)": 3.62, "r²SCAN-D4": 3.33, "B2GP-PLYP-D3(BJ)": 3.69, "CCSD(T)": 3.78}, {"member": "MoMeF5 (X = Me)", "ωB97M-V": 3.68, "PBE0-D3(BJ)": 3.47, "r²SCAN-D4": 3.16, "B2GP-PLYP-D3(BJ)": 3.53, "CCSD(T)": 3.63}, {"member": "Mo(iPr)F5 (X = iPr, isopropyl)", "ωB97M-V": 3.49, "PBE0-D3(BJ)": 3.28, "r²SCAN-D4": 2.98, "B2GP-PLYP-D3(BJ)": 3.33}, {"member": "Mo(tBu)F5 (X = tBu, tert-butyl)", "ωB97M-V": 3.52, "PBE0-D3(BJ)": 3.31, "r²SCAN-D4": 3.02, "B2GP-PLYP-D3(BJ)": 3.34}, {"member": "Mo(CF3)F5 (X = CF3, trifluoromethyl)", "ωB97M-V": 4.43, "PBE0-D3(BJ)": 4.16, "r²SCAN-D4": 3.8, "B2GP-PLYP-D3(BJ)": 4.24}, {"member": "Mo(vinyl)F5 (X = vinyl, vinyl)", "ωB97M-V": 3.82, "PBE0-D3(BJ)": 3.59, "r²SCAN-D4": 3.29, "B2GP-PLYP-D3(BJ)": 3.61}, {"member": "MoPhF5 (X = Ph)", "ωB97M-V": 3.97, "PBE0-D3(BJ)": 3.71, "r²SCAN-D4": 3.35, "B2GP-PLYP-D3(BJ)": 3.72}, {"member": "Mo(SiH3)F5 (X = SiH3, silyl)", "note": "The methods disagree on the form of Mo(SiH3)F5⁻: another is lower in ωB97M-V, by up to 0.13 eV.", "ωB97M-V": 3.64, "PBE0-D3(BJ)": 3.54, "r²SCAN-D4": 3.31, "B2GP-PLYP-D3(BJ)": 3.55, "CCSD(T)": 3.63}, {"member": "Mo(SiMe3)F5 (X = SiMe3, trimethylsilyl)", "note": "Mo(SiMe3)F5⁻ has 1 stretched or broken Mo–Si bond (4.71 Å), 1 stretched or broken Mo–F bond (6.30 Å) and 1 new Si–F contact at a bonding distance (1.64 Å). Without the long bonds, its pieces are MoF4 (Hirshfeld charge -0.84) and C3H9FSi (Hirshfeld charge -0.16). So this value isn't comparable with an intact ion's. In ωB97M-V the neutral is 0.23 eV lower at the anion's structure than at its own, so it has a lower form. In ωB97M-V, Mo(SiMe3)F5⁻ is a mixture of spins (⟨S²⟩ is 1.35, against 0.75 for a pure doublet), and no energy is corrected for that. Its own record has more doubts.", "ωB97M-V": 3.87, "PBE0-D3(BJ)": 3.52, "r²SCAN-D4": 3.13, "B2GP-PLYP-D3(BJ)": 3.58}, {"member": "MoF6 (X = F)", "ωB97M-V": 4.24, "PBE0-D3(BJ)": 4.0, "r²SCAN-D4": 3.59, "B2GP-PLYP-D3(BJ)": 3.99, "CCSD(T)": 4.15}, {"member": "MoF5Cl (X = Cl)", "note": "CCSD(T) is unsure, since its triples move it by 0.60 eV for this value.", "ωB97M-V": 4.54, "PBE0-D3(BJ)": 4.26, "r²SCAN-D4": 3.86, "B2GP-PLYP-D3(BJ)": 4.19, "CCSD(T)": 4.39}, {"member": "MoF5(NCO) (X = NCO, isocyanato)", "note": "MoF5(NCO)⁻ keeps 1 imaginary mode, of up to 180i cm⁻¹, which pushing the atoms that way didn't remove.", "ωB97M-V": 4.45, "PBE0-D3(BJ)": 4.15, "r²SCAN-D4": 3.76, "B2GP-PLYP-D3(BJ)": 4.09}, {"member": "MoF5(NH2) (X = NH2, amido)", "ωB97M-V": 3.73, "PBE0-D3(BJ)": 3.5, "r²SCAN-D4": 3.15, "B2GP-PLYP-D3(BJ)": 3.45, "CCSD(T)": 3.6}, {"member": "MoF5(NHMe) (X = NHMe, methylamido)", "ωB97M-V": 3.61, "PBE0-D3(BJ)": 3.37, "r²SCAN-D4": 3.02, "B2GP-PLYP-D3(BJ)": 3.28}, {"member": "MoF5(NHtBu) (X = NHtBu, tert-butylamido)", "ωB97M-V": 3.66, "PBE0-D3(BJ)": 3.42, "r²SCAN-D4": 3.09, "B2GP-PLYP-D3(BJ)": 3.31}, {"member": "MoF5(NiPr2) (X = NiPr2, diisopropylamido)", "ωB97M-V": 3.57, "PBE0-D3(BJ)": 3.33, "r²SCAN-D4": 3.0, "B2GP-PLYP-D3(BJ)": 3.14}, {"member": "MoF5(hmds) (X = hmds, bis(trimethylsilyl)amido)", "ωB97M-V": 3.71, "PBE0-D3(BJ)": 3.48, "r²SCAN-D4": 3.15, "B2GP-PLYP-D3(BJ)": 3.35}, {"member": "MoF5(OH) (X = OH, hydroxo)", "ωB97M-V": 3.89, "PBE0-D3(BJ)": 3.65, "r²SCAN-D4": 3.28, "B2GP-PLYP-D3(BJ)": 3.63, "CCSD(T)": 3.8}, {"member": "MoF5(SH) (X = SH, sulfanyl)", "ωB97M-V": 4.31, "PBE0-D3(BJ)": 4.05, "r²SCAN-D4": 3.7, "B2GP-PLYP-D3(BJ)": 3.94, "CCSD(T)": 4.13}, {"member": "MoF5(SMe) (X = SMe, methanethiolato)", "ωB97M-V": 4.09, "PBE0-D3(BJ)": 3.82, "r²SCAN-D4": 3.49, "B2GP-PLYP-D3(BJ)": 3.67}], "agreement": {"margin": 0.05, "all methods": {"on_each_member's_sign": {"agree": 20, "disagree": 0}, "on_each_pair's_order": {"agree": 147, "disagree": 6, "too_close_to_tell": 37}}, "PBE0-D3(BJ) against ωB97M-V": {"on_each_member's_sign": {"agree": 20, "disagree": 0}, "on_each_pair's_order": {"agree": 163, "disagree": 1, "too_close_to_tell": 26}, "mean_difference": -0.241, "mean_absolute_difference_as_percent_of_the_mean_size": 6.2, "mean_absolute_difference_in_changes_between_members_as_percent_of_their_mean_size": 13.0}, "r²SCAN-D4 against ωB97M-V": {"on_each_member's_sign": {"agree": 20, "disagree": 0}, "on_each_pair's_order": {"agree": 156, "disagree": 3, "too_close_to_tell": 31}, "mean_difference": -0.58, "mean_absolute_difference_as_percent_of_the_mean_size": 14.8, "mean_absolute_difference_in_changes_between_members_as_percent_of_their_mean_size": 25.4}, "B2GP-PLYP-D3(BJ) against ωB97M-V": {"on_each_member's_sign": {"agree": 20, "disagree": 0}, "on_each_pair's_order": {"agree": 154, "disagree": 5, "too_close_to_tell": 31}, "mean_difference": -0.271, "mean_absolute_difference_as_percent_of_the_mean_size": 6.9, "mean_absolute_difference_in_changes_between_members_as_percent_of_their_mean_size": 30.8}, "CCSD(T) against ωB97M-V": {"on_each_member's_sign": {"agree": 8, "disagree": 0}, "on_each_pair's_order": {"agree": 23, "disagree": 0, "too_close_to_tell": 5}, "mean_difference": -0.0938, "mean_absolute_difference_as_percent_of_the_mean_size": 2.4, "mean_absolute_difference_in_changes_between_members_as_percent_of_their_mean_size": 17.5}}}, {"quantity": "the peak of the total cross section for ionisation by electrons, in Å²", "methods_and_checks": ["The binary-encounter-Bethe (BEB) model, on PySCF's Hartree–Fock orbitals with its threshold moved to DFT's ionisation energy, or on G₀W₀'s levels from ωB97X-D3(BJ). Both have core potentials beyond Ne. On 1 measured peak cross section of a transition metal's compound, BEB on Hartree–Fock's levels is off by 0.30 Å² (2.0%), but that is too few to judge."], "members": [{"member": "MoHF5 (X = H)", "BEB on Hartree–Fock's levels": 8.29, "BEB on G₀W₀'s levels": 10.4}, {"member": "MoMeF5 (X = Me)", "BEB on Hartree–Fock's levels": 10.4, "BEB on G₀W₀'s levels": 12.9}, {"member": "Mo(iPr)F5 (X = iPr, isopropyl)", "BEB on Hartree–Fock's levels": 14.9, "BEB on G₀W₀'s levels": 18.3}, {"member": "Mo(tBu)F5 (X = tBu, tert-butyl)", "BEB on Hartree–Fock's levels": 17.2, "BEB on G₀W₀'s levels": 20.9}, {"member": "Mo(CF3)F5 (X = CF3, trifluoromethyl)", "BEB on Hartree–Fock's levels": 11.7, "BEB on G₀W₀'s levels": 14.7}, {"member": "Mo(vinyl)F5 (X = vinyl, vinyl)", "BEB on Hartree–Fock's levels": 12.0, "BEB on G₀W₀'s levels": 14.8}, {"member": "MoPhF5 (X = Ph)", "BEB on Hartree–Fock's levels": 18.7, "BEB on G₀W₀'s levels": 22.9}, {"member": "Mo(SiH3)F5 (X = SiH3, silyl)", "BEB on Hartree–Fock's levels": 11.6, "BEB on G₀W₀'s levels": 14.2}, {"member": "Mo(SiMe3)F5 (X = SiMe3, trimethylsilyl)", "BEB on Hartree–Fock's levels": 18.5, "BEB on G₀W₀'s levels": 22.2}, {"member": "MoF6 (X = F)", "BEB on Hartree–Fock's levels": 8.71, "BEB on G₀W₀'s levels": 10.8}, {"member": "MoF5Cl (X = Cl)", "BEB on Hartree–Fock's levels": 10.3, "BEB on G₀W₀'s levels": 12.7}, {"member": "MoF5(NCO) (X = NCO, isocyanato)", "BEB on Hartree–Fock's levels": 11.4, "BEB on G₀W₀'s levels": 14.2}, {"member": "MoF5(NH2) (X = NH2, amido)", "BEB on Hartree–Fock's levels": 10.0, "BEB on G₀W₀'s levels": 12.6}, {"member": "MoF5(NHMe) (X = NHMe, methylamido)", "BEB on Hartree–Fock's levels": 12.2, "BEB on G₀W₀'s levels": 15.2}, {"member": "MoF5(NHtBu) (X = NHtBu, tert-butylamido)", "BEB on Hartree–Fock's levels": 18.9, "BEB on G₀W₀'s levels": 22.9}, {"member": "MoF5(NiPr2) (X = NiPr2, diisopropylamido)", "BEB on Hartree–Fock's levels": 23.4, "BEB on G₀W₀'s levels": 28.3}, {"member": "MoF5(hmds) (X = hmds, bis(trimethylsilyl)amido)", "BEB on Hartree–Fock's levels": 30.2, "BEB on G₀W₀'s levels": 36.0}, {"member": "MoF5(OH) (X = OH, hydroxo)", "BEB on Hartree–Fock's levels": 9.31, "BEB on G₀W₀'s levels": 11.8}, {"member": "MoF5(SH) (X = SH, sulfanyl)", "BEB on Hartree–Fock's levels": 10.9, "BEB on G₀W₀'s levels": 13.5}, {"member": "MoF5(SMe) (X = SMe, methanethiolato)", "BEB on Hartree–Fock's levels": 13.2, "BEB on G₀W₀'s levels": 16.3}], "agreement": {"BEB on G₀W₀'s levels against BEB on Hartree–Fock's levels": {"on_each_member's_sign": {"agree": 20, "disagree": 0}, "on_each_pair's_order": {"agree": 188, "disagree": 0, "too_close_to_tell": 2}, "mean_difference": 3.19, "mean_absolute_difference_as_percent_of_the_mean_size": 22.6, "mean_absolute_difference_in_changes_between_members_as_percent_of_their_mean_size": 17.7}}}, {"quantity": "the mean static electronic polarisability, in Å³", "methods_and_checks": ["ωB97M-V without its VV10 term, in PySCF, with all electrons in x2c-TZVPPall and diffuse functions. The polarisability is the electronic part alone, from the dipole in small static fields. The check that follows covers only the members that are marked as within it. On 16 measured polarisabilities (of hydrides, halides, three metallocenes and OsO4), ωB97M-V is off by a mean of 0.31 Å³ (3.6%), which passes the limit of 6% that was set beforehand, as do its trends."], "members": [{"member": "MoHF5 (X = H)", "ωB97M-V": 7.04}, {"member": "MoMeF5 (X = Me)", "ωB97M-V": 9.13}, {"member": "Mo(iPr)F5 (X = iPr, isopropyl)", "ωB97M-V": 13.0}, {"member": "Mo(tBu)F5 (X = tBu, tert-butyl)", "ωB97M-V": 15.0}, {"member": "Mo(CF3)F5 (X = CF3, trifluoromethyl)", "ωB97M-V": 9.66}, {"member": "Mo(vinyl)F5 (X = vinyl, vinyl)", "ωB97M-V": 11.1}, {"member": "MoPhF5 (X = Ph)", "ωB97M-V": 18.3}, {"member": "Mo(SiH3)F5 (X = SiH3, silyl)", "ωB97M-V": 11.4}, {"member": "Mo(SiMe3)F5 (X = SiMe3, trimethylsilyl)", "ωB97M-V": 16.5}, {"member": "MoF6 (X = F)", "ωB97M-V": 7.18}, {"member": "MoF5Cl (X = Cl)", "ωB97M-V": 9.61}, {"member": "MoF5(NCO) (X = NCO, isocyanato)", "ωB97M-V": 11.5}, {"member": "MoF5(NH2) (X = NH2, amido)", "ωB97M-V": 8.72}, {"member": "MoF5(NHMe) (X = NHMe, methylamido)", "ωB97M-V": 10.9}, {"member": "MoF5(NHtBu) (X = NHtBu, tert-butylamido)", "ωB97M-V": 16.3}, {"member": "MoF5(NiPr2) (X = NiPr2, diisopropylamido)", "ωB97M-V": 19.9}, {"member": "MoF5(hmds) (X = hmds, bis(trimethylsilyl)amido)", "ωB97M-V": 26.5}, {"member": "MoF5(OH) (X = OH, hydroxo)", "ωB97M-V": 7.93}, {"member": "MoF5(SH) (X = SH, sulfanyl)", "ωB97M-V": 10.8}, {"member": "MoF5(SMe) (X = SMe, methanethiolato)", "ωB97M-V": 12.9}]}]}